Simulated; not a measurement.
{"formula": "Mg30CoVO32", "space_group": "P4/mmm", "property": "relaxed structure and formation energy", "method": {"name": "r²SCAN+U (U = 2.3 eV on Co and 1 eV on V)", "program": "dft", "known_error": "On oxides and halides with a U in our tests, it missed measured formation enthalpies by 0.03 eV per atom and volumes by 1% on average. Its competing phases and elements may have used any of our builds. Put on one zero, their energies agreed within 0.13 meV per atom in nine of ten, but about one magnetic run in fifty ended in another state."}, "notes": ["A learned potential took the relaxation's first steps, and DFT finished it. No distortion of lower symmetry was looked for, except any that an order of spins or orbitals brings, so the crystal may be unstable against one.", "The hull is built from a list of measured and predicted phases of these elements, in the same method. Most of those were relaxed by a learned potential and then loosely by DFT, which in a few left the potential's cell as it was.", "The energies of the metals with a U, and of O₂, F₂ and Cl₂, each have a shift that is fitted to measured formation enthalpies.", "A label such as Mg1 counts that element's sites, in the structure's order.", "The formation energy is relative to hcp Mg, Co's fitted energy, V's fitted energy and O₂'s fitted energy.", "Our list of phases has no other structure of this formula, so none was compared.", "The relaxed crystal is itself among the listed phases, one from the Materials Project.", "In our tests on oxides, the gap in r²SCAN with a U missed measured ones by 0.5 eV on average, and was about as often too wide as too narrow.", "r²SCAN+U can choose the wrong magnetic order, or give one to a crystal that really has none."], "caution": "Some of these results are doubtful; see the notes after them.", "values": {"formation_energy_eV_per_atom": -2.959, "energy_above_hull_meV_per_atom": 18, "band_gap_eV": 1.29, "density_g_per_cm3": 3.75, "volume_Å3_per_atom": 9.34, "magnetic_order": "ferrimagnetic", "kind_of_order_is_decided_in_this_method": true, "net_moment_μB_per_formula_unit": 0.0, "dimensions_of_bonding": 3, "is_polar": false, "nearest_neighbours_Å": {"Mg–O": 2.07, "Co–O": 2.09, "V–O": 2.12}, "neighbours": {"Mg1, Mg2, Mg3, Mg4, Mg5, Mg6, Mg7 and Mg8": "6 O at 2.07 to 2.11 Å [MgO₆ octahedron]", "Co": "6 O (2 at 2.09 and 4 at 2.14 Å) [CoO₆ octahedron]", "V": "6 O (2 at 2.12 and 4 at 2.14 Å) [VO₆ octahedron]", "O1, O3, O4, O5 and O8": "6 Mg at 2.10 to 2.11 Å", "O2": "1 Co at 2.09 Å, 4 Mg at 2.11 Å and 1 V at 2.12 Å", "O6": "5 Mg (1 at 2.07 and 4 at 2.10 Å) and 1 Co at 2.14 Å", "O7": "5 Mg (1 at 2.07 and 4 at 2.11 Å) and 1 V at 2.14 Å"}, "shortest_distances_of_other_pairs_Å": {"Mg–Mg": 2.97, "Mg–Co": 2.98, "Mg–V": 2.98}, "lowest_mixture_of_other_formulas": [{"formula": "MgO", "space_group": "Fm-3m", "share_of_atoms": 0.938, "formation_energy_eV_per_atom": -3.047, "structure_is_from": "the Materials Project"}, {"formula": "CoV2O4", "space_group": "C2/m", "share_of_atoms": 0.055, "formation_energy_eV_per_atom": -2.209, "structure_is_from": "the Materials Project"}, {"formula": "Co", "share_of_atoms": 0.008}], "energy_above_that_mixture_meV_per_atom": 18}, "structure": {"cell": {"a": 8.424, "c": 8.42}, "sites": [["Mg", "1a", 0, 0, 0], ["Mg", "1b", 0, 0, 0.5], ["Mg", "2e", 0, 0.5, 0.5], ["Mg", "2f", 0, 0.5, 0], ["Mg", "4j", 0.2502, 0.2502, 0], ["Mg", "4k", 0.2496, 0.2496, 0.5], ["Mg", "8s", 0.25, 0, 0.2499], ["Mg", "8t", 0.2494, 0.5, 0.2493], ["Co", "1c", 0.5, 0.5, 0], ["V", "1d", 0.5, 0.5, 0.5], ["O", "2g", 0, 0, 0.25], ["O", "2h", 0.5, 0.5, 0.2479], ["O", "4i", 0, 0.5, 0.2499], ["O", "4l", 0.2496, 0, 0], ["O", "4m", 0.2495, 0, 0.5], ["O", "4n", 0.246, 0.5, 0], ["O", "4o", 0.2457, 0.5, 0.5], ["O", "8r", 0.2504, 0.2504, 0.25]], "relaxed_in": "r²SCAN+U (U = 2.3 eV on Co and 1 eV on V)", "before_relaxation": {"source": "a calculated one from the Materials Project", "space_group": "P4/mmm", "cell": {"a": 8.515, "c": 8.536}, "sites": [["Mg", "1a", 0, 0, 0], ["Mg", "1b", 0, 0, 0.5], ["Mg", "2e", 0, 0.5, 0.5], ["Mg", "2f", 0, 0.5, 0], ["Mg", "4j", 0.2498, 0.2498, 0], ["Mg", "4k", 0.2498, 0.2498, 0.5], ["Mg", "8s", 0.2501, 0, 0.25], ["Mg", "8t", 0.2503, 0.5, 0.2495], ["Co", "1c", 0.5, 0.5, 0], ["V", "1d", 0.5, 0.5, 0.5], ["O", "2g", 0, 0, 0.2499], ["O", "2h", 0.5, 0.5, 0.2487], ["O", "4i", 0, 0.5, 0.2497], ["O", "4l", 0.2498, 0, 0], ["O", "4m", 0.2495, 0, 0.5], ["O", "4n", 0.2483, 0.5, 0], ["O", "4o", 0.2448, 0.5, 0.5], ["O", "8r", 0.2503, 0.2503, 0.2495]]}}, "notes_on_the_results": {"notes": ["Through its 6 O, each Mg shares edges with 10 to 12 Mg, 0 to 1 Co and 0 to 1 V, and corners with 4 to 6 Mg (Mg–O–Mg 178 to 180°), 0 to 2 Co and 0 to 2 V. Through its 6 O, Co shares edges with 12 Mg, and corners with 4 Mg and 2 V. Through its 6 O, V shares edges with 12 Mg, and corners with 4 Mg and 2 Co.", "The lowest calculated mixture of competing phases rests on the fitted energy of Co, with which that metal's compounds are usually off by 0.1 eV for each of its atoms, and seldom by over 0.3. Alloys and other metal-rich compounds of Co are left out in r²SCAN+U, and one of them might lower the mixture.", "Occupations of the d shells' natural orbitals, out of 1 for each spin, with U = 2.3 eV on Co and 1 eV on V: Co, majority 1.00 × 5 and minority 0.99 × 2, 0.13, 0.12, 0.07; V, majority 0.99 × 2, 0.97, 0.16 × 2 and minority 0.14 × 2, 0.05 × 3.", "The electrons with a U may settle in several states, and this is the lowest that a search found in this cell. The orbitals with a U have less symmetry than the starting structure, and the atoms were free to follow.", "Whether the band gap is direct is left open, since the calculated cell is nearly 32 copies of a smaller one, whose bands it folds together."]}, "run_times": {"relaxation_and_ground_state": ["The learned potential PET-OMat, first guess at the structure, which DFT may not use (64 atoms): 8 s on 4 vCPUs (AMD EPYC).", "r²SCAN+U single point, 2 runs (64 atoms): 39 s (3×3×3 k-mesh, spin-polarised) and 40 s (16 k-points, light settings) on 16 vCPUs (AMD EPYC).", "r²SCAN+U search for the lowest filling of the orbitals (64 atoms, 4 k-points, spin-polarised, light settings): 9.2 min on 16 vCPUs (AMD EPYC).", "r²SCAN+U search for the lowest filling of the orbitals (64 atoms, 4 k-points, spin-polarised, light settings): 78 s on 4 vCPUs (AMD EPYC).", "r²SCAN+U single point, 13 runs (spin-polarised): from 15 s (64 atoms, 12 k-points, light settings) to 54 s (128 atoms, 8 k-points, light settings) on 16 vCPUs, summing to 7.3 min.", "r²SCAN+U relaxation, 8 runs (spin-polarised): from 47 s (64 atoms, 3×3×3 k-mesh, 5 steps) to 8.6 min (128 atoms, 48 k-points, 2 steps) on 16 vCPUs, summing to 25 min.", "r²SCAN+U single point with band energies, 2 runs (64 atoms, 96 k-points, spin-polarised): 88 s (bands at 49 k-points) and 2.9 min (bands at 76 k-points) on 16 vCPUs.", "Together these used 13 vCPU-hours."]}}